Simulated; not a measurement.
{"formula": "LaGaO3", "space_group": "Pm-3m", "property": "Seebeck coefficient against doping and temperature", "of": {"carriers": "electrons"}, "method": {"name": "Boltzmann equation at a constant relaxation time, on r²SCAN's bands with spin–orbit coupling", "program": "The DFT code and BoltzTraP2 26.3.1"}, "notes": ["BoltzTraP2 interpolated the bands from 234 k-points that symmetry leaves distinct, and misses further points near the edges by about 1 meV.", "Each mass is that of one parabolic band with as many electrons and the same conductivity or Seebeck coefficient.", "While one sign of carrier conducts, the coefficient depends on how the relaxation time changes with energy, and not on its length. The second set of values has scattering in proportion to the density of states, which in doped crystals missed measurements by more, nearly always falling short, and sometimes had the wrong sign.", "The highest power factor is sought among the dopings of 10¹⁷ to 10²¹ per cm³ that give the coefficient the carriers' own sign, and leave the Fermi level within 0.5 eV of the gap.", "Doping only moves the Fermi level in the static crystal's bands, which is crude at 10²¹ per cm³. Phonon drag and polarons are left out, and whether the crystal can be so doped or so heated isn't calculated.", "The remaining notes are on the crystal's structure and ground state.", "The gap in r²SCAN is typically 20 to 30% too narrow, by our tests."], "caution": "Some of these results are doubtful; see the notes after them.", "structure": {"cell": {"a": 3.878}, "sites": [["La", "1a", 0, 0, 0], ["Ga", "1b", 0.5, 0.5, 0.5], ["O", "3c", 0, 0.5, 0.5]], "relaxed_in": "r²SCAN", "starting_structure": "a calculated one from the Materials Project"}, "values": {"net_doping_per_cm3": [1e+18, 1e+19, 1e+20, 1e+21], "seebeck_coefficient_microvolt_per_K": {"300 K": [-492, -297, -123, -30], "600 K": [-584, -387, -198, -59], "900 K": [-641, -444, -251, -93]}, "seebeck_coefficient_with_scattering_by_density_of_states_microvolt_per_K": {"300 K": [-439, -246, -84, 0], "600 K": [-528, -331, -145, -7], "900 K": [-581, -384, -191, -31]}, "conductivity_over_relaxation_time_1e18_per_ohm_m_s": {"300 K": [0.043, 0.43, 4.1, 29], "600 K": [0.039, 0.39, 3.8, 27], "900 K": [0.033, 0.33, 3.1, 21]}, "fermi_level_above_the_conduction_band_bottom_eV": {"300 K": [-0.08, -0.02, 0.07, 0.3], "600 K": [-0.22, -0.1, 0.04, 0.28], "900 K": [-0.39, -0.21, -0.02, 0.23]}, "conductivity_mass_in_electron_masses": {"300 K": [0.65, 0.66, 0.69, 0.97], "600 K": [0.72, 0.72, 0.75, 1.1], "900 K": [0.86, 0.86, 0.9, 1.3]}, "seebeck_mass_in_electron_masses": {"300 K": [0.99, 0.99, 1.0, 1.0], "600 K": [1.0, 1.0, 1.0, 1.0], "900 K": [1.0, 1.1, 1.1, 1.1]}, "highest_power_factor_over_relaxation_time_1e10_W_per_m_K2_s": {"300 K": 6.3, "600 K": 16, "900 K": 24}, "doping_at_that_power_factor_per_cm3": {"300 K": 8e+19, "600 K": 2e+20, "900 K": 3e+20}, "seebeck_coefficient_at_that_power_factor_microvolt_per_K": {"300 K": -138, "600 K": -148, "900 K": -164}, "gap_of_these_bands_eV": 3.88}, "ground_state": {"method": "r²SCAN", "program": "dft", "energy_above_hull_meV_per_atom": 40, "magnetic_order": "none"}, "notes_on_the_results": {"notes": ["The bands have a gap of 3.88 eV, against a gap of 3.89 eV without spin–orbit coupling. r²SCAN puts empty f bands too low and filled ones too high, so these results would be unreliable if the narrow f bands of La lay near a band edge, which this calculation doesn't tell.", "Within 0.3 eV of their bottom, the conduction bands have minima at Γ (one valley, shared by 2 bands).", "The remaining notes are on the crystal's structure and ground state.", "The crystal lies 40 meV per atom above another structure of this formula, a measured one (COD 1526869) in space group Pnma."], "on_the_method": {"known_error": "In our only tests with gaps over 1 eV in r²SCAN, on three oxides and TiCoSb, whose gaps reach 2.2 eV, it fell short of all 14 measured coefficients, typically by a third."}}, "run_times": {"this_property": ["r²SCAN+SOC single point with band energies, 2 runs (5 atoms, 256 k-points): 10 s (bands at 40 k-points) and 12 s (bands at 80 k-points) on 4 vCPUs (AMD EPYC).", "r²SCAN+SOC single point with band energies (5 atoms, 256 k-points, bands at 154 k-points): 5 s on 16 vCPUs (AMD EPYC).", "BoltzTraP2, band interpolation and Boltzmann transport (5 atoms, 12 bands, 234 irreducible k-points): 18 s on 4 vCPUs (Intel Xeon).", "BoltzTraP2, band interpolation and search for valleys (5 atoms, 12 bands, 234 irreducible k-points): 5 s on 4 vCPUs (AMD EPYC).", "Together these used 4.3 vCPU-minutes."]}}